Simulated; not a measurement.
{"formula": "Ti4ZnGa3", "space_group": "Fmmm", "property": "orbital make-up of the electronic states", "method": {"name": "r²SCAN, with Löwdin's projections of the states", "program": "our DFT code", "known_error": "In our tests on 61 crystals, our DFT code and VASP agreed within 0.05 eV on a centre and 1 point on a share nine times in ten, but another choice of orbitals often changes a share by 10 to 60% of itself, and typically moves a centre by 0.1 eV, or by 0.3 for an early metal's d and 0.7 for a metal's p."}, "notes": ["Our DFT code projects the states on free atoms' orbitals, made orthogonal by Löwdin's method, and our own script averages over energy, so counts and shares are approximate.", "A shell's centre is the mean energy of the middle 80% of its filled states, over all its element's atoms, and its marks are the means around their 10% and 90% points. Its count includes its share of the bonds, so a formally empty shell has one too.", "In our tests against measurement (in arXiv:1505.05245 and arXiv:2007.11150), r²SCAN put the d states of Zn and Cd 1.6 to 3.2 eV too high.", "Energies are from the Fermi level, and states are counted down to −17 eV. A shell may have gaps between its marks, so its centre is a mean and needn't be a level. Weight in a distant band can pull a mark far out, and the centre too.", "Densities of states are of both spins, and are converged to about 5%, except beside narrow peaks and in dips. Those at the Fermi level are averaged over about 0.1 eV, so beside a steep edge they take in its tail.", "The rest of the states lies in shells that aren't named, such as most elements' outer s, or in no orbital, as between the atoms. Most metals' empty p shells aren't projected on, so their neighbours' counts and shares take in part of that weight."], "values": {"filled_shells": {"Ti 3d": {"electrons_per_atom": 3.0, "centre_eV": -1.41, "lower_mark_eV": -4.5, "upper_mark_eV": -0.2}, "Zn 3d": {"electrons_per_atom": 9.9, "centre_eV": -7.4, "lower_mark_eV": -7.6, "upper_mark_eV": -7.2}, "Ga 4s": {"electrons_per_atom": 1.2, "centre_eV": -6.93, "lower_mark_eV": -9.3, "upper_mark_eV": -3.4}, "Ga 4p": {"electrons_per_atom": 2.6, "centre_eV": -3.08, "lower_mark_eV": -7.2, "upper_mark_eV": -1.0}}, "states_at_the_fermi_level_per_eV_per_atom": 0.67, "mean_states_per_eV_per_atom_in_ranges_from_the_fermi_level": {"−1.5 to 0 eV": 0.77, "−0.3 to 0 eV": 0.82, "0 to 0.3 eV": 0.63, "0 to 1.5 eV": 0.63}, "shares_at_the_fermi_level_percent": {"Ti 3d": 83, "Ga 4p": 10, "the rest": 6}, "states_at_the_fermi_level_per_eV_per_atom_of_its_element": {"Ti 3d": 1.12, "Zn 3d": 0.018, "Ga 4s": 0.007, "Ga 4p": 0.19}}, "structure": {"cell": {"a": 5.619, "b": 7.8, "c": 11.215}, "sites": [["Ti", "16j", 0.25, 0.25, 0.1248], ["Zn", "4a", 0, 0, 0], ["Ga", "4b", 0, 0, 0.5], ["Ga", "8i", 0, 0, 0.2478]], "relaxed_in": "r²SCAN", "starting_structure": "a calculated one from the Alexandria database"}, "ground_state": {"method": "r²SCAN", "program": "our DFT code", "energy_above_hull_meV_per_atom": 12, "magnetic_order": "none"}, "notes_on_the_results": {"notes": ["Within 1.5 eV of the Fermi level the density of states, per eV and atom and averaged over about 0.1 eV, is highest (0.97) at −0.35 eV. It stays above half of that from −2.78 to +0.78 eV, which reaches beyond those 1.5 eV. Within 1.5 eV of the Fermi level it is lowest (0.48) at +0.85 eV."]}, "run_times": {"this_property": ["Our DFT code, r²SCAN single point with density of states (8 atoms, 9×9×9 k-mesh, 16×16×16 k-mesh for the density of states): 28 s on 16 vCPUs (AMD EPYC)."]}}